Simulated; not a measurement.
{"series": "H₂ through sheets with O in place of one chalcogen of the upper face", "what_changes": "the sheet", "about": "These values are gathered from the members' own records, and the series may have further members that aren't given here. A pair of members is compared in the methods that have both. The methods disagree on it if two put it in opposite orders, each by more than any stated margin, and it's otherwise too close to tell if one is within that margin. Signs are counted likewise. A percentage is null where the mean size is within the margin. Agreement between methods doesn't show that they're right.", "quantities": [{"quantity": "the lowest unbonded minimum that was found at the opening before any hump of the way through, from above, over the free gas and the empty sheet (negative where it binds), in eV", "methods_and_checks": ["Plane-wave PAW DFT in VASP 6.6.1, on a neutral, free-standing sheet. r²SCAN+rVV10 (in TaS₂ and NbS₂, rev-vdW-DF2) relaxed the minima and paths, which the learned potential PET-MAD-S 1.6 proposed, and the other functionals are single points at its structures. Energies are static, with no zero-point terms. This kind missed four of its five marks against measurements, in r²SCAN+rVV10, one of them only for want of two rates. The barriers out of bilayer silica's cage for Ar, Kr and Xe are 1% under, 11% over and 22% over those that we infer from release temperatures on Ru (Zhong et al., Adv. Funct. Mater. 29, 1806583), so their rise from Ar to Xe is 57% too steep. Ten wells on graphene are 19% deeper in all than values scaled from graphite's, and neon's twice as deep. Three wells' heights are within 4%. Of twelve measured limits on rates through perfect sheets, ten are met, and for two we have no rate. We found no measured barrier for a known vacancy, boundary or hole, so those are unchecked. The search can miss a lower path or minimum. Eight random cases were searched again, harder and from another seed: seven gave the same within 2 meV, and one a top 16% higher. In cells 1.8 times as large, three cases on graphene and h-BN had tops and wells within 7%. The other functionals are at the main one's lattice constant, so part of their spread is strain. In graphene and h-BN, RPBE gains about 0.8 eV for each Å by which the sheet's bonds lengthen in all, which can be most of a low barrier, and rev-vdW-DF2 a third of that. On the chalcogenides that turns the relaxations' noise into up to 0.01 eV, or all of helium's well. "], "members": [{"member": "monolayer 1H-MoSe₂", "r²SCAN+rVV10": -0.087, "HSE06+D3(BJ)": -0.125, "rev-vdW-DF2": -0.099, "RPBE+D3(0)": -0.112}, {"member": "monolayer 1H-MoS₂", "r²SCAN+rVV10": -0.072, "HSE06+D3(BJ)": -0.107, "rev-vdW-DF2": -0.087, "RPBE+D3(0)": -0.096}], "agreement": {"margin": 0.02, "all methods": {"on_each_member's_sign": {"agree": 2, "disagree": 0}, "on_each_pair's_order": {"agree": 0, "disagree": 0, "too_close_to_tell": 1}}, "HSE06+D3(BJ) against r²SCAN+rVV10": {"on_each_member's_sign": {"agree": 2, "disagree": 0}, "on_each_pair's_order": {"agree": 0, "disagree": 0, "too_close_to_tell": 1}, "mean_difference": -0.0365, "mean_absolute_difference_as_percent_of_the_mean_size": 45.9, "mean_absolute_difference_in_changes_between_members_as_percent_of_their_mean_size": null}, "rev-vdW-DF2 against r²SCAN+rVV10": {"on_each_member's_sign": {"agree": 2, "disagree": 0}, "on_each_pair's_order": {"agree": 0, "disagree": 0, "too_close_to_tell": 1}, "mean_difference": -0.0135, "mean_absolute_difference_as_percent_of_the_mean_size": 17.0, "mean_absolute_difference_in_changes_between_members_as_percent_of_their_mean_size": null}, "RPBE+D3(0) against r²SCAN+rVV10": {"on_each_member's_sign": {"agree": 2, "disagree": 0}, "on_each_pair's_order": {"agree": 0, "disagree": 0, "too_close_to_tell": 1}, "mean_difference": -0.0245, "mean_absolute_difference_as_percent_of_the_mean_size": 30.8, "mean_absolute_difference_in_changes_between_members_as_percent_of_their_mean_size": null}}}]}